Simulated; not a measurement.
{"formula": "Y2Cu3AlGe4", "space_group": "P-4m2", "property": "Bader charges", "method": {"name": "r²SCAN, with Bader's analysis of the density", "program": "our DFT code", "known_error": "In our tests on over 100 crystals, our DFT code's and VASP's mean charges of an element differed by 0.01 e in the median, and by about 0.3 e at most, in perchlorates, where our DFT code's match a calculation with all the electrons."}, "notes": ["Sites are numbered by element in the order of the structure's list, and are given only where an element's atoms differ by 0.05 e or more.", "A Bader charge is not an oxidation state: in a salt it's usually smaller, and in an alloy it also counts how the atoms share the space.", "Our own script averages the atoms' charges, and gives any maximum of the density on a bond between two like atoms of a non-metal or metalloid to those atoms.", "Electrons between the atoms, as in an electride, count as an atom's unless the density has a maximum there."], "values": {"mean_charges_e": {"Y": 1.72, "Cu": -0.34, "Al": 1.72, "Ge": -1.03}, "charges_of_unlike_sites_e": {"Cu1": -0.23, "Cu2": -0.39, "Ge1": -0.43, "Ge2": -0.41, "Ge3": -1.64}, "mean_basin_volumes_Å3": {"Y": 15.9, "Cu": 14.9, "Al": 8.3, "Ge": 22.0}}, "structure": {"cell": {"a": 4.076, "c": 10.403}, "sites": [["Y", "2g", 0, 0.5, 0.2588], ["Cu", "1a", 0, 0, 0], ["Cu", "2g", 0, 0.5, 0.6312], ["Al", "1b", 0.5, 0.5, 0], ["Ge", "1c", 0.5, 0.5, 0.5], ["Ge", "1d", 0, 0, 0.5], ["Ge", "2g", 0, 0.5, 0.8551]], "relaxed_in": "r²SCAN", "starting_structure": "a calculated one from the Alexandria database"}, "ground_state": {"method": "r²SCAN", "program": "our DFT code", "energy_above_hull_meV_per_atom": 47, "magnetic_order": "none"}, "run_times": {"this_property": ["Our DFT code, r²SCAN single point with Bader charges (10 atoms, 486 k-points): 45 s on 4 vCPUs (AMD EPYC)."]}}